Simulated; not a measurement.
{"formula": "Pd4Au2Bi3", "space_group": "C2/m", "property": "orbital make-up of the electronic states", "method": {"name": "r²SCAN, with Löwdin's projections of the states", "program": "our DFT code", "known_error": "In our tests on 61 crystals, our DFT code and VASP agreed within 0.05 eV on a centre and 1 point on a share nine times in ten, but another choice of orbitals often changes a share by 10 to 60% of itself, and typically moves a centre by 0.1 eV, or by 0.3 for an early metal's d and 0.7 for a metal's p."}, "notes": ["Our DFT code projects the states on free atoms' orbitals, made orthogonal by Löwdin's method, and our own script averages over energy, so counts and shares are approximate.", "A shell's centre is the mean energy of the middle 80% of its filled states, over all its element's atoms, and its marks are the means around their 10% and 90% points. Its count includes its share of the bonds, so a formally empty shell has one too.", "Energies are from the Fermi level, and states are counted down to −12 eV, or −17 for Bi 6s and Bi 6p. A shell may have gaps between its marks, so its centre is a mean and needn't be a level. Weight in a distant band can pull a mark far out, and the centre too.", "Densities of states are of both spins, and are converged to about 5%, except beside narrow peaks and in dips. Those at the Fermi level are averaged over about 0.1 eV, so beside a steep edge they take in its tail.", "The rest of the states lies in shells that aren't named, such as most elements' outer s, or in no orbital, as between the atoms. Most metals' empty p shells aren't projected on, so their neighbours' counts and shares take in part of that weight.", "These states are calculated without spin–orbit coupling, which would split Au 5d and Bi 6p."], "structure": {"cell": {"a": 9.756, "b": 3.725, "c": 10.035, "beta": 93.41}, "sites": [["Pd", "4i", 0.1342, 0, 0.4384], ["Pd", "4i", 0.3137, 0, 0.0878], ["Au", "4i", 0.3409, 0, 0.7805], ["Bi", "2a", 0, 0, 0], ["Bi", "4i", 0.4019, 0, 0.3531]], "relaxed_in": "r²SCAN", "starting_structure": "a calculated one from the Alexandria database"}, "values": {"filled_shells": {"Pd 4d": {"electrons_per_atom": 9.4, "centre_eV": -2.94, "lower_mark_eV": -4.9, "upper_mark_eV": -1.6}, "Au 5d": {"electrons_per_atom": 9.7, "centre_eV": -4.31, "lower_mark_eV": -5.4, "upper_mark_eV": -2.4}, "Bi 6s": {"electrons_per_atom": 1.8, "centre_eV": -11.14, "lower_mark_eV": -12.5, "upper_mark_eV": -3.4}, "Bi 6p": {"electrons_per_atom": 3.1, "centre_eV": -3.8, "lower_mark_eV": -6.1, "upper_mark_eV": -0.7}}, "states_at_the_fermi_level_per_eV_per_atom": 0.28, "mean_states_per_eV_per_atom_in_ranges_from_the_fermi_level": {"−1.5 to 0 eV": 0.47, "−0.3 to 0 eV": 0.32, "0 to 0.3 eV": 0.29, "0 to 1.5 eV": 0.4}, "shares_at_the_fermi_level_percent": {"Bi 6p": 44, "Pd 4d": 29, "Au 5d": 5, "Bi 6s": 5, "the rest": 17}, "states_at_the_fermi_level_per_eV_per_atom_of_its_element": {"Pd 4d": 0.18, "Au 5d": 0.062, "Bi 6s": 0.042, "Bi 6p": 0.37}}, "ground_state": {"method": "r²SCAN", "program": "our DFT code", "energy_above_hull_meV_per_atom": 85, "magnetic_order": "none"}, "notes_on_the_results": {"notes": ["Within 1.5 eV of the Fermi level the density of states, per eV and atom and averaged over about 0.1 eV, is highest (0.92) at the lower end of that range. Within 1.5 eV of the Fermi level it is lowest (0.28) at the Fermi level."]}, "run_times": {"this_property": ["Our DFT code, r²SCAN single point with density of states (9 atoms, 400 k-points, 2,527-point k-mesh for the density of states): 43 s on 16 vCPUs (AMD EPYC)."]}}